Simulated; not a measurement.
{"formula": "LaScGe2O7", "space_group": "C2", "property": "phonon spectrum", "method": {"name": "harmonic phonons by finite displacements in r²SCAN", "program": "The DFT code for the forces and phonopy 4.13 for the dynamical matrices, with our own scripts for the force constants, their interpolation and the sums", "known_error": "In our tests of r²SCAN on insulators without moments, the highest optical frequency at Γ, without any longitudinal shift, was typically 1.3% from the measured one (91 crystals) and the entropy at 298 K 1.2% (62), with nine in ten within about 6 and 4%, but one soft polar mode was 30% too low. Those tests had phonopy's usual interpolation, and not this one, which hasn't been tested against measurement. It's least sure for the softest sound waves, which it can make too stiff or too soft, and so for the displacements, above all in layers, chains or molecules."}, "notes": ["The force constants are from frozen waves at 6 distinct wavevectors, on a superlattice that is at least 9 Å across.", "The LO–TO splitting is from Born charges and ε∞ found by perturbation theory with r²SCAN.", "The optical frequencies at Γ are without the shift of the longitudinal modes.", "On a superlattice under 10 Å across the displacements may be off by 5% or more, since it has few of the long waves on which they rest.", "The sums over the modes are given whether or not the crystal survives to each temperature, and leave out anharmonicity and thermal expansion.", "An instability between the calculated wavevectors could be missed, as could a weak one to a uniform strain.", "The Debye temperature is that of a Debye spectrum with the same mean frequency, and can lie far from the usual one, which rests on the sound waves.", "Wavevectors q are in the reciprocal axes of the conventional cell. After ≡ comes the shortest equivalent one.", "The remaining notes are on the crystal's structure and ground state.", "The gap in r²SCAN is typically 20 to 30% too narrow, by our tests."], "structure": {"cell": {"a": 7.082, "b": 8.912, "c": 4.857, "beta": 100.08}, "sites": [["La", "2a", 0, 0, 0], ["Sc", "2a", 0, 0.5963, 0], ["Ge", "4c", 0.2228, 0.2788, 0.4229], ["O", "2b", 0, 0.2075, 0.5], ["O", "4c", 0.115, 0.7853, 0.2654], ["O", "4c", 0.1969, 0.4443, 0.228], ["O", "4c", 0.2242, 0.6298, 0.7859]], "relaxed_in": "r²SCAN", "starting_structure": "a calculated one from the Alexandria database"}, "values": {"has_imaginary_modes": false, "highest_frequency_cm-1": 868, "optical_frequencies_at_gamma_cm-1": [82, 116, 134, 147, 167, 171, 211, 224, 231, 269, 284, 285, 299, 315, 320, 331, 356, 367, 398, 410, 440, 462, 549, 712, 720, 740, 752, 773, 826, 845], "highest_longitudinal_frequency_at_gamma_cm-1": 862, "frequencies_at_zone_boundary_cm-1": {"q = (1/2, 1/2, 0)": [47, 82, 102, 118, 129, 136, 154, 167, 186, 195, 221, 246, 258, 273, 297, 315, 322, 328, 343, 355, 368, 387, 408, 439, 525, 566, 719, 724, 758, 777, 807, 826, 860], "q = (1, 0, 1/2) ≡ (0, 1, 1/2)": [59, 90, 92, 115, 116, 140, 142, 165, 179, 184, 214, 256, 258, 263, 271, 280, 290, 324, 335, 386, 388, 416, 427, 470, 484, 501, 712, 723, 746, 783, 811, 817, 855], "q = (1, 0, 0) ≡ (0, 1, 0)": [62, 98, 125, 130, 138, 140, 143, 175, 190, 196, 218, 260, 268, 279, 279, 301, 316, 329, 330, 376, 378, 386, 395, 455, 492, 554, 700, 740, 752, 784, 816, 835, 856], "q = (1/2, 1/2, 1/2)": [70, 92, 102, 108, 112, 145, 160, 171, 183, 213, 235, 238, 249, 271, 274, 288, 301, 325, 356, 366, 393, 408, 426, 443, 495, 508, 711, 728, 742, 768, 819, 832, 857], "q = (0, 0, 1/2)": [84, 92, 114, 123, 125, 148, 158, 181, 192, 194, 223, 243, 257, 257, 260, 290, 332, 345, 360, 365, 380, 398, 408, 433, 492, 525, 715, 735, 752, 754, 811, 851, 868]}, "dispersion_cm-1": {"(ζ, 0, 0)": {"ζ = 0": [0, 0, 0, 84, 116, 134, 154, 171, 171, 211, 224, 231, 269, 284, 299, 308, 317, 331, 351, 360, 367, 398, 413, 440, 549, 576, 715, 720, 752, 773, 811, 826, 860], "ζ = 1/2*": [65, 82, 104, 112, 128, 142, 152, 167, 182, 186, 215, 234, 270, 286, 303, 314, 320, 333, 347, 356, 365, 383, 417, 426, 526, 573, 712, 727, 758, 780, 813, 817, 862], "ζ = 1": [62, 98, 125, 130, 138, 140, 143, 175, 190, 196, 218, 260, 268, 279, 279, 301, 316, 329, 330, 376, 378, 386, 395, 455, 492, 554, 700, 740, 752, 784, 816, 835, 856]}, "(0, ζ, 0)": {"ζ = 0": [0, 0, 0, 82, 116, 140, 147, 167, 171, 214, 224, 232, 269, 285, 297, 309, 315, 320, 353, 356, 382, 401, 410, 462, 504, 549, 712, 740, 752, 773, 816, 840, 845], "ζ = 1/2*": [44, 67, 95, 100, 127, 141, 152, 169, 177, 218, 219, 244, 260, 281, 293, 298, 309, 330, 345, 362, 382, 398, 401, 458, 500, 550, 707, 740, 751, 778, 816, 836, 850], "ζ = 1": [62, 98, 125, 130, 138, 140, 143, 175, 190, 196, 218, 260, 268, 279, 279, 301, 316, 329, 330, 376, 378, 386, 395, 455, 492, 554, 700, 740, 752, 784, 816, 835, 856]}, "(0, 0, ζ)": {"ζ = 0": [0, 0, 0, 95, 116, 134, 147, 168, 171, 211, 231, 244, 284, 284, 299, 310, 316, 331, 343, 367, 376, 398, 411, 440, 463, 549, 720, 726, 752, 773, 826, 842, 861], "ζ = 1/4*": [57, 65, 90, 108, 127, 143, 150, 158, 178, 211, 228, 234, 268, 280, 282, 307, 325, 335, 351, 356, 389, 401, 405, 433, 477, 539, 717, 731, 752, 763, 817, 848, 864], "ζ = 1/2": [84, 92, 114, 123, 125, 148, 158, 181, 192, 194, 223, 243, 257, 257, 260, 290, 332, 345, 360, 365, 380, 398, 408, 433, 492, 525, 715, 735, 752, 754, 811, 851, 868]}}, "density_of_states": {"bin_width_cm-1": 50, "percent_of_modes": [1, 6, 12, 9, 8, 11, 10, 9, 6, 3, 4, 1, 0, 0, 8, 4, 6, 3]}, "mean_frequency_cm-1": 376, "mean_frequency_by_element_cm-1": {"La": 134, "Sc": 281, "Ge": 299, "O": 446}, "debye_temperature_of_the_mean_frequency_K": 721, "widest_gap_cm-1": 120, "branch_groups": [{"branches": 26, "range_cm-1": [0, 580], "kinetic_energy_percent": {"O": 57, "Ge": 20, "La": 12, "Sc": 11}}, {"branches": 4, "range_cm-1": [700, 788], "kinetic_energy_percent": {"O": 86, "Ge": 14}}, {"branches": 3, "range_cm-1": [794, 868], "kinetic_energy_percent": {"O": 92}}], "zero_point_energy_meV_per_atom": 69.9, "vibrational_free_energy_meV_per_atom": {"50 K": 70, "100 K": 68, "200 K": 59, "298 K": 42, "600 K": -44, "1000 K": -213}, "vibrational_entropy_J_per_K_mol_atoms": {"50 K": 1.3, "100 K": 5.0, "200 K": 12.9, "298 K": 19.6, "600 K": 34.3, "1000 K": 46.4}, "isochoric_heat_capacity_J_per_K_mol_atoms": {"50 K": 3.0, "100 K": 8.0, "200 K": 14.9, "298 K": 18.6, "600 K": 22.8, "1000 K": 24.1}, "isochoric_specific_heat_at_298_K_J_per_g_K": 0.465, "mean_on_site_force_constant_N_per_m": {"La": 211, "Sc": 243, "Ge": 572, "O": 244}, "rms_displacement_along_one_axis_at_298_K_Å": {"La": 0.08, "Sc": 0.071, "Ge": 0.067, "O": 0.094}, "rms_displacement_along_one_axis_at_0_K_Å": {"La": 0.035, "Sc": 0.041, "Ge": 0.035, "O": 0.059}, "rms_displacement_by_axis_at_298_K_Å": {"La": {"a": 0.071, "b": 0.072, "c": 0.098}, "Sc": {"a": 0.065, "b": 0.072, "c": 0.074}, "Ge": {"a": 0.066, "b": 0.071, "c": 0.065}, "O": {"a": 0.089, "b": 0.091, "c": 0.099}}}, "ground_state": {"method": "r²SCAN", "program": "dft", "energy_above_hull_meV_per_atom": 10, "magnetic_order": "none"}, "notes_on_the_results": {"notes": ["For the interpolation, each force constant, apart from the dipoles' part, which is summed by Ewald's method, is shared among its pair's periodic images, with weights that fall as the seventh power of their distance, and the shares are then adjusted to meet Born and Huang's conditions of rotational invariance and zero stress. That leaves the modes at the superlattice's own wavevectors as they were calculated.", "The zone's boundary is listed only where a wave doubles the cell. The softest mode there has 58% of its kinetic energy on La, 21% on Ge and 16% on O. La moves furthest.", "The dispersion's lines are in the reciprocal axes of the conventional cell, and run from Γ up to the wave that doubles the primitive cell. A point with * is interpolated, which is least sure for the lowest branches, and can make a real mode imaginary, or an imaginary one real. At ζ = 0 the longitudinal modes have their shift for that direction. On a superlattice under 10 Å across, a low mode with * can be off by half or more, as one was in our test of HfVGe."]}, "run_times": {"this_property": ["r²SCAN single point, 37 runs (11 atoms, 96 k-points): 15 to 25 s each on 4 vCPUs (AMD EPYC), summing to 12 min.", "r²SCAN single point, 118 runs (22 atoms, 48 k-points): 9 to 19 s each on 16 vCPUs (AMD EPYC), summing to 26 min.", "r²SCAN DFPT permittivity and Born charges with their ground state (11 atoms, 75 k-points, further k-points of its own for the field's response): 14 s on 16 vCPUs (AMD EPYC).", "phonopy, phonon spectrum and thermal properties from given force constants (11 atoms): 9 s on 4 vCPUs (Intel Xeon).", "phonopy, phonon spectrum and thermal properties from given force constants (11 atoms): 23 s on 1 vCPU (Intel Xeon).", "phonopy, phonon density of states from given force constants (11 atoms): 8 s on 1 vCPU (Intel Xeon).", "phonopy, phonon dispersion from given force constants (11 atoms): 1 s on 1 vCPU (Intel Xeon).", "Together these used 7.7 vCPU-hours."]}}